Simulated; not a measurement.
{"formula": "CaLa2Ta2N6", "space_group": "I4/mmm", "property": "refractive index and optical absorption", "method": {"name": "r²SCAN by independent particles, moved to HSE06's gap, without excitons, local fields, phonons or spin–orbit coupling", "program": "dft", "known_error": "In our tests on 54 crystals with direct gaps over 1.2 eV, it missed the refractive index measured below the gap by 3% on average, while Abbe numbers were about a quarter too high, and absorption near the edge was often only half the measured."}, "notes": ["r²SCAN misplaces the f levels of La, so the transitions from or to them are unreliable.", "Coordinates of k are in the reciprocal axes of the conventional cell."], "caution": "Some of these results are doubtful; see the notes after them.", "structure": {"cell": {"a": 4.051, "c": 19.847}, "sites": [["Ca", "2a", 0, 0, 0], ["La", "4e", 0, 0, 0.1781], ["Ta", "4e", 0, 0, 0.4007], ["N", "4e", 0, 0, 0.3041], ["N", "8g", 0, 0.5, 0.0839]], "relaxed_in": "r²SCAN", "starting_structure": "a calculated one, made by putting other elements into a structure from the Materials Project or the Crystallography Open Database and relaxing it with the learned potential PET-OMat"}, "values": {"refractive_index_at_long_wavelengths": 2.98, "electronic_permittivity": 8.9, "refractive_index_at_589_nm": 3.17, "refractive_index_at_589_nm_by_polarisation": {"across c": 3.2, "along c": 3.12}, "birefringence_at_long_wavelengths": 0.238, "birefringence_at_589_nm": 0.079, "abbe_number": null, "onset_of_direct_absorption_at_1_per_μm_eV": 1.57, "onset_above_band_gap_eV": 0.8, "onset_of_direct_absorption_at_10_per_μm_eV": 2.57, "direct_absorption_at_589_nm_per_μm": 9.3, "efficiency_of_an_ideal_solar_cell_0.5_μm_thick_by_direct_absorption_percent": 12.3}, "ground_state": {"method": "r²SCAN", "program": "dft", "energy_above_hull_meV_per_atom": 14, "magnetic_order": "none"}, "notes_on_the_results": {"notes": ["Every transition is moved up by 0.43 eV, which makes the least direct gap 1.00 eV, as in HSE06. The band gap in HSE06 is 0.77 eV, and without phonons nothing is absorbed between the two.", "The transition across r²SCAN's least direct gap, at the zone-boundary point k = (0.5, 0.5, 0), is forbidden or nearly so: its Kane energy 2|p|²/m is under 0.01 eV. The first transition at that point whose mean Kane energy is 1 eV or more lies 1.63 eV higher.", "Direct absorption that is under 1 per μm, but can still matter in a thick piece, begins at the least direct gap of 1.00 eV.", "Some polarisation reaches 1 per μm at 1.56 eV, and at 2.39 eV all of them do, a spread of 0.83 eV. By axis, it is first reached at 1.56 eV across c and 2.39 eV along c.", "Up to 8 eV, the mean ε₂, smoothed, has peaks of 3.2 at 1.9 eV, 11 at 4.4 eV and 8.1 at 6.3 eV.", "Light of 589 nm lies above the direct gap, so the index there is the real part of a complex one, which we haven't tested and which can change fast with the wavelength. The mean index rises by 0.1418 from 656 to 486 nm, for an Abbe number of 15.3, which doesn't count, since the crystal absorbs at or near those wavelengths.", "The mean indices, the absorption, its onsets and the efficiency are from n and k averaged over the three principal polarisations, whose permittivities are the eigenvalues of the complex tensor. The electronic permittivity is the mean of those eigenvalues in the static limit, and so needn't be the mean index squared. At 589 nm the three polarisations have indices of 3.12, 3.20 and 3.20, and coefficients 4πk/λ of 0.56, 14 and 14 per μm. Where the polarisations differ much, a real film or powder can be far from their mean, depending on its grains' size and orientation.", "Sunlight (AM1.5G) offers 56.3 mA/cm² above the band gap of 0.77 eV, of which a film 500 nm thick on a mirror, with no reflection at its front, absorbs 28.3 by direct transitions. With only the radiative loss of a perfect absorber with that gap, a film's efficiency would be 12.3%.", "The onsets share the error of HSE06's gap. In our tests on 27 semiconductors to which it gave under 1 eV, HSE06 missed the measured gap by 0.2 eV on average.", "The remaining notes are on the crystal's structure and ground state.", "In r²SCAN, a gap as narrow as this crystal's is often half the real one, or less."]}, "run_times": {"this_property": ["HSE06 single point with band energies, 2 runs (11 atoms, 147 k-points): 24 s (bands at 4 k-points) and 29 s (bands at 3 k-points) on 16 vCPUs (AMD EPYC).", "HSE06 single point (11 atoms, 147 k-points): 45 s on 16 vCPUs (AMD EPYC).", "r²SCAN single point with independent-particle optics, 2 runs (11 atoms, 243 k-points): 15 s (1 k-point for the optics, 54 empty bands) and 2.5 min (74 empty bands) on 4 vCPUs (AMD EPYC).", "Together these used 37 vCPU-minutes."]}}